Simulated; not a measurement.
{"formula": "K2LiMnP2", "space_group": "Ibam", "property": "Bader charges", "method": {"name": "r²SCAN, with Bader's analysis of the density", "program": "our DFT code", "known_error": "In our tests on over 100 crystals, our DFT code's and VASP's mean charges of an element differed by 0.01 e in the median, and by about 0.3 e at most, in perchlorates, where our DFT code's match a calculation with all the electrons."}, "notes": ["A Bader charge is not an oxidation state: in a salt it's usually smaller, and in an alloy it also counts how the atoms share the space.", "Our own script averages the atoms' charges, and gives any maximum of the density on a bond between two like atoms of a non-metal or metalloid to those atoms.", "Electrons between the atoms, as in an electride, count as an atom's unless the density has a maximum there.", "The remaining notes are on the crystal's structure and ground state.", "r²SCAN can give a metal moments that are too large, or that the real one lacks, and can choose the wrong order."], "caution": "The crystal's structure or ground state is in some doubt; see the notes after the results.", "structure": {"cell": {"a": 6.237, "b": 14.422, "c": 6.19}, "sites": [["K", "8j", 0.2279, 0.1739, 0], ["Li", "4a", 0, 0, 0.25], ["Mn", "4b", 0.5, 0, 0.25], ["P", "8j", 0.2244, 0.4148, 0]], "relaxed_in": "r²SCAN", "starting_structure": "a calculated one, made by putting other elements into a structure from the Materials Project or the Crystallography Open Database and relaxing it with the learned potential PET-OMat"}, "values": {"mean_charges_e": {"K": 0.74, "Li": 0.86, "Mn": 0.9, "P": -1.63}, "mean_basin_volumes_Å3": {"K": 22.7, "Li": 3.8, "Mn": 13.4, "P": 38.4}}, "ground_state": {"method": "r²SCAN", "program": "our DFT code", "energy_above_hull_meV_per_atom": 24, "magnetic_order": "ferromagnetic", "kind_of_order_is_decided_in_this_method": false}, "notes_on_the_results": {"notes": ["The remaining notes are on the crystal's structure and ground state.", "The magnetic order is undecided, since the lowest states are too close to rank with confidence."]}, "run_times": {"this_property": ["Our DFT code, r²SCAN single point with Bader charges (12 atoms, 384 k-points, spin-polarised): 51 s on 16 vCPUs (Intel Xeon)."]}}